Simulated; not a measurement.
{"formula": "Ba2Pd6PtGe", "space_group": "C2/m", "property": "band gap", "method": {"name": "HSE06, without phonons or spin–orbit coupling", "program": "dft", "known_error": "In our tests HSE06 closed several narrow gaps, of up to 0.3 eV, and an optical one of 0.75 eV. A zero can also be false where the real crystal has a lower symmetry."}, "structure": {"cell": {"a": 12.128, "b": 5.505, "c": 8.631, "beta": 130.93}, "sites": [["Ba", "4i", 0.2676, 0, 0.8131], ["Pd", "4i", 0.2522, 0, 0.3975], ["Pd", "8j", 0.0149, 0.2488, 0.2795], ["Pt", "2a", 0, 0, 0], ["Ge", "2d", 0, 0.5, 0.5]], "relaxed_in": "r²SCAN", "starting_structure": "a calculated one from the Alexandria database"}, "values": {"band_gap_eV": 0.0, "band_gap_with_spin_orbit_eV": null}, "ground_state": {"method": "r²SCAN", "program": "dft", "energy_above_hull_meV_per_atom": 48, "band_gap_eV": 0.0, "band_gap_with_spin_orbit_eV": 0.0, "magnetic_order": "none"}, "notes_on_the_results": {"notes": ["HSE06 with spin–orbit coupling wasn't run, since so plain a metal would have no gap with it either."]}, "run_times": {"this_property": ["HSE06 single point with band energies (10 atoms, 75 k-points, bands at 12 k-points): 63 s on 16 vCPUs (Intel Xeon)."]}}